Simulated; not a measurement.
{"formula": "ScZr2P2", "space_group": "P4/mbm", "property": "plasma frequency and Fermi velocity", "method": {"name": "r²SCAN", "program": "The DFT code and BoltzTraP2 26.3.1", "known_error": "In our tests on 28 metals, its plasma frequencies missed the measured ones by 13% in the median and were mostly too high, most of all in the magnets Fe and FeSn, at 1.7 and 2.6 times the measured."}, "notes": ["BoltzTraP2 interpolated the bands from 285 irreducible k-points. The sums over the Fermi surface are at 300 K, without spin–orbit coupling. The plasma frequency is Drude's, unscreened. All electrons are taken to have one mean free path λ, which isn't calculated. Correlations that make electrons heavier are left out."], "values": {"plasma_frequency_eV": 1.94, "rms_fermi_velocity_1e5_m_per_s": 2.46, "resistivity_times_mean_free_path_1e-16_ohm_m2": 33.6, "lowest_plasma_frequency_eV": 1.42, "highest_plasma_frequency_eV": 2.71, "resistivity_times_mean_free_path_along_best_axis_1e-16_ohm_m2": 17.8, "resistivity_times_mean_free_path_along_worst_axis_1e-16_ohm_m2": 60.8}, "structure": {"cell": {"a": 7.091, "c": 3.565}, "sites": [["Sc", "2a", 0, 0, 0], ["Zr", "4h", 0.1555, 0.6555, 0.5], ["P", "4g", 0.3565, 0.8565, 0]], "relaxed_in": "r²SCAN", "starting_structure": "a calculated one from the Alexandria database"}, "ground_state": {"method": "r²SCAN", "program": "dft", "energy_above_hull_meV_per_atom": 56, "magnetic_order": "none"}, "notes_on_the_results": {"notes": ["The plasma frequency is 1.42 eV in the ab plane and 2.71 along c, with a root mean square of 1.94. On their own k-mesh, these sums have 0.43 states per eV and atom at the Fermi level.", "The resistivity times λ is 60.8 × 10⁻¹⁶ Ω m² in the ab plane and 17.8 along c, with a harmonic mean of 33.6."]}, "run_times": {"this_property": ["r²SCAN single point with band energies (10 atoms, 252 k-points, bands at 54 k-points): 16 s on 4 vCPUs (AMD EPYC).", "r²SCAN single point with band energies, 4 runs (10 atoms, 252 k-points): from 7 s (bands at 125 k-points) to 13 s (bands at 320 k-points) on 16 vCPUs (AMD EPYC), summing to 40 s.", "BoltzTraP2, band interpolation and Boltzmann transport, 3 runs (10 atoms, 5 bands): from 3 s (54 irreducible k-points) to 3 s (285 irreducible k-points) on 4 vCPUs (AMD EPYC), summing to 9 s.", "Together these used 12 vCPU-minutes."]}}